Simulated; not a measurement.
{"formula": "C11H12N4O3S", "space_group": "P-1", "property": "spin–orbit splittings at the band edges", "method": {"name": "r²SCAN with spin–orbit coupling", "program": "dft", "known_error": "In our tests on 11 semiconductors with no atom heavier than tellurium, r²SCAN's split-off energies were typically 5% under the measured ones (in Carrier and Wei, arXiv:cond-mat/0403409), while its gaps are usually too narrow, and its spin splittings have had only one test against measurement (Sakano et al., arXiv:1205.3005)."}, "notes": ["The bands, and so the gap, were made self-consistent with spin–orbit coupling, with no atom moved.", "The crystal has an inversion, which with time reversal keeps every level twofold, so no band's spins are split.", "Coordinates of k are in the reciprocal axes of the conventional cell.", "The remaining notes are on the crystal's structure and ground state.", "In a crystal of molecules, the gap in r²SCAN+rVV10 was typically 35 to 45% narrower than by G₀W₀ in our tests."], "structure": {"cell": {"a": 7.842, "b": 8.241, "c": 10.05, "alpha": 97.19, "beta": 91.1, "gamma": 114.49}, "sites": [["C", "2i", 0.0171, 0.4302, 0.3136], ["C", "2i", 0.0488, 0.3028, 0.3769], ["C", "2i", 0.0737, 0.8775, 0.6548], ["C", "2i", 0.1319, 0.7339, 0.2698], ["C", "2i", 0.1378, 0.6233, 0.7795], ["C", "2i", 0.1609, 0.2802, 0.9938], ["C", "2i", 0.1837, 0.4787, 0.823], ["C", "2i", 0.2232, 0.9328, 0.7522], ["C", "2i", 0.2552, 0.8055, 0.8137], ["C", "2i", 0.2846, 0.918, 0.2866], ["C", "2i", 0.3294, 0.449, 0.7283], ["H", "2i", 0.0532, 0.9786, 0.6057], ["H", "2i", 0.1287, 0.0709, 0.0942], ["H", "2i", 0.1685, 0.3459, 0.4496], ["H", "2i", 0.2283, 1.0174, 0.3146], ["H", "2i", 0.2601, 0.6508, 0.4086], ["H", "2i", 0.3216, 0.2785, 0.1541], ["H", "2i", 0.3141, 0.0749, 0.7776], ["H", "2i", 0.347, 0.9448, 0.191], ["H", "2i", 0.3745, 0.8455, 0.8866], ["H", "2i", 0.3918, 0.9343, 0.3637], ["H", "2i", 0.4435, 0.288, 0.5555], ["H", "2i", 0.4725, 0.6796, 0.5833], ["O", "2i", 0.2724, 0.3018, 0.6536], ["O", "2i", 0.4605, 0.7266, 0.5009], ["O", "2i", 0.4857, 0.5816, 0.7328], ["N", "2i", 0.014, 0.3112, 0.8172], ["N", "2i", 0.0265, 0.1922, 0.898], ["N", "2i", 0.1415, 0.6118, 0.341], ["N", "2i", 0.2105, 0.2023, 0.0854], ["S", "2i", 0.2783, 0.5167, 0.9982]], "relaxed_in": "r²SCAN+rVV10", "starting_structure": "a measured one from the Crystallography Open Database"}, "values": {"r²SCAN_gap_without_the_coupling_eV": 2.74, "r²SCAN_gap_with_the_coupling_eV": 2.74, "valence_top_at": "zone-boundary point k = (0, 0, 0.5)", "conduction_bottom_at": "zone-boundary point k = (0.5, 0, −0.5)", "valence_spin_splitting_meV": 0, "valence_spin_splitting_coefficient_α_eV_Å": 0, "conduction_spin_splitting_meV": 0, "conduction_spin_splitting_coefficient_α_eV_Å": 0}, "ground_state": {"method": "r²SCAN+rVV10", "program": "dft", "energy_above_hull_meV_per_atom": 202, "magnetic_order": "none"}, "notes_on_the_results": {"notes": ["Without the coupling, neither edge is a threefold level that lies clear of the other bands, so no split-off energy is given.", "The remaining notes are on the crystal's structure and ground state.", "Its volume ends 5% smaller than in the measured structure from which it began. The calculation leaves out thermal and zero-point expansion."]}, "run_times": {"this_property": ["r²SCAN single point, 2 runs (62 atoms): 11 s (18 k-points) and 37 s (75 k-points) on 16 vCPUs (Intel Xeon).", "r²SCAN single point with band energies, 2 runs (62 atoms, 18 k-points): 17 s (bands at 29 k-points) and 32 s (bands at 89 k-points) on 16 vCPUs (Intel Xeon).", "r²SCAN+SOC single point with band energies (62 atoms, 18 k-points, with a search for the band edges over many further k-points): 28 s on 16 vCPUs (Intel Xeon).", "Together these used 33 vCPU-minutes."]}}